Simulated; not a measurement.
{"property": "core-level binding energies and their shifts (XPS)", "surface": "bare Si(100), with buckled dimers (p(2×2))", "species": "SiMe3(OH) (hydroxytrimethylsilane), after a reaction on the surface. It is split into C3H9Si (bonded to the surface's Si) and OH (bonded to the surface's Si). Within the adsorbate 1 Si–O bond opened.", "structure_from": "r²SCAN+rVV10 in our DFT code relaxed it, after a search with a learned potential. That search was for the whole adsorbate and met this product on the way, so other products may lie lower, and the barrier to it wasn't calculated. In that functional it lies at -2.27 eV from the clean slab and the free adsorbate.", "series": ["Core levels of the products of the adsorption of trimethylsilyl compounds, Me3SiX, on bare Si(100), with buckled dimers (p(2×2)), changing the group X", "Core levels of the products of the adsorption of SiMe3(OH) on Si(100), changing how the surface is ended"], "slab": "The slab was cut from the bulk crystal, with 7 atomic layers and an H-capped back. The lowest 2 layers and their H are held. Here its cell has 57 Si, 26 H, 3 C and O in all, on 1.18 nm², which makes 0.85 of the added species per nm². The p(2×2) buckling stands in for the real face's closely related c(4×2).", "definition": "A binding energy is the energy that takes one electron out of that atom's core shell, with the other electrons relaxed and the nuclei held, as in the main line of an X-ray photoelectron spectrum (XPS). It counts from the clean face's vacuum level, with the substrate's own lines held where they are on the clean face, as spectra are aligned in practice. A measured spectrum counts from the sample's Fermi level, and so lies several eV lower, so it's the distances between the lines here, the substrate's included, that compare with one. A shift is this line less the other, so that a positive one is a higher binding energy. Its initial-state part is the change in the depth of the shell's Kohn–Sham level without a hole, and its final-state part is the rest, which is negative where the hole is better screened. Satellites, multiplets and vibrations are left out.", "method": "Plane-wave PAW DFT in VASP 6.6.1, in r²SCAN, HSE06 and PBEsol, all on that one structure, with a cutoff of 450 eV, real-space projectors, Gaussian smearing of 0.05 eV, a shifted 2×2 mesh, and the Coulomb kernel cut off across the vacuum. The PAW files are Si_GW, H, C and O. Each energy is the difference of two self-consistent total energies, with and without the hole (ΔSCF). The hole is spherical and has no spin, and the rest of the core is frozen. The runs have no spin. The electron leaves the slab. Our own classical correction turns the thin slab, with a hole in every cell, into a thick solid with one hole. It treats the hole as a charge in a layered dielectric (after Komsa and Pasquarello, Phys. Rev. Lett. 110, 095505, 2013), whose permittivity is the slab's own answer to a field in r²SCAN. With a hole the bands' fillings are held, with few or no empty bands, so VASP's warnings of too few bands and of their order are expected. The energy is minimised until a step gains under 3 meV, or for at most 16 steps (twice, if those still gain over 30), in PBEsol from the ground state's orbitals, and then in each other functional from the last one's. That aims at the state which grows out of the ground state, though where the hole pulls an empty level down, electrons can drift into it. HSE06 took one point of that mesh, plus r²SCAN's change from there to the whole mesh. Charges are Bader's, from critic2, and count the hole's own. They're only a rough guide to a shift, since a hole makes its atom's basin swell, and the border between two atoms of one element moves easily. So a species' gain of Bader electrons overstates what the hole draws from the slab, most of all where its atom is bonded to the surface. A bond here is a distance within about 0.4 Å of the sum of two covalent radii. For H that is 0.3 Å, so a line's fragment may be named without an H that bridges to the surface.", "scale": "The calculation gives only differences, so each functional is made to match one measured line of each element, which no shift depends on: Si 2p3/2 at 107.1 eV in SiH4 gas (our estimate from the 107.3 eV that Ozaki et al., 2016 give for Si 2p, which we take for the doublet's centre); O 1s at 539.9 eV in H2O gas (as given by Ozaki et al., 2016); C 1s at 290.84 eV in CH4 gas (as given by Wang and Chong, 2025).", "known_errors": "Our lab check was on bare and ended faces of Si, Ge, diamond and SiC, small organic molecules on Si and Ge, and bare III–V faces. r²SCAN missed 31 measured shifts between two lines of one element in one sample by 0.12 eV on average, or 25% of their mean size (HSE06 by 0.12 eV and PBEsol by 0.14 eV), and by 0.6 at most, and had the right sign in 24 of the 25 of 0.2 eV or more. It missed 6 distances between lines of unlike elements by 0.17 eV on average, or 0.06% (HSE06 by 0.16 eV and PBEsol by 0.24 eV), and by 0.3 at most. In a change of those from one species or surface to another it missed by 0.23 eV, or 25% of the changes' mean size. That met our own marks. It had no case like this one, with such a species on this sort of substrate, so these values' errors may be larger. On the molecules by which we chose the PAW files, r²SCAN's shifts differed on average from those of all-electron PySCF, whose whole core relaxes, by 0.18 eV for Si (7%; 6 molecules; 0.11 eV in the final-state part alone), 0.03 eV for O (2%; 8 molecules; 0.05 eV in the final-state part alone) and 0.05 eV for C (1%; 10 molecules; 0.03 eV in the final-state part alone). In tests on a few insulators and semiconductors, a line moved by 0.03 eV on average and 0.16 at most with the holes twice as far apart, at the same coverage (21 holes, in PBEsol); by 0.03 eV on average and 0.10 at most with a thicker slab (9 holes, in PBEsol); by 0.01 eV on average and 0.08 at most with a finer k-mesh (15 holes, in PBEsol); by 0.03 eV on average and 0.13 at most with a cutoff of 600 eV and exact projectors (9 holes, in r²SCAN). No shift of a surface species from a free molecule was checked against measurements, and such a one also has the error of the face's vacuum level. The lines are for this coverage, and include the field of the species in the other cells. In three PBEsol tests outside metals, a quarter of the coverage moved a line by 0.14 to 0.37 eV, or 14 to 27% of the species' change to the vacuum level. A line also depends on its structure: bonds 0.02 Å shorter moved one molecule's Hf 4f by 0.22 eV.", "substrate": {"about": "Its own lines are of a hole on one atom near the clean slab's middle, which is only 4 Å under its outermost atoms, moved by their initial-state shifts to the mean of that element's atoms there.", "binding_energy_eV": {"Si 2p3/2": {"r²SCAN": 104.24, "HSE06": 104.29, "PBEsol": 104.34}}, "standard_deviation_of_those_atoms'_levels_in_r²SCAN_eV": {"Si": 0.17}, "electronic_permittivity_in_the_slab's_middle_in_r²SCAN": 12.6, "change_of_the_vacuum_level_from_the_clean_face's_in_r²SCAN_eV": -0.5}, "lines": [{"line": "Si 2p3/2", "atom": "Si1", "which_is": "Si in C3H9Si, bonded to 3 C, and to Si of the surface", "atoms_like_it_with_itself": 1, "bond_lengths_ang": {"C": [1.87, 1.87, 1.88], "surface Si": [2.35]}, "height_over_the_clean_face's_outermost_heavy_atom_ang": 2.0, "binding_energy_eV": {"r²SCAN": 104.83, "HSE06": 104.83, "PBEsol": 104.83}, "shifts": [{"from": "the substrate's own line", "eV": {"r²SCAN": 0.58, "HSE06": 0.54, "PBEsol": 0.49}, "initial-state_part_in_r²SCAN_eV": -0.5, "final-state_part_in_r²SCAN_eV": 1.08}, {"from": "free SiMe3(OH)'s Si bonded to O and 3 C", "eV": {"r²SCAN": -1.65, "HSE06": -1.67, "PBEsol": -1.63}, "initial-state_part_in_r²SCAN_eV": 0.61, "final-state_part_in_r²SCAN_eV": -2.26}], "in_r²SCAN": {"bader_charge_without_and_with_the_hole_e": [2.39, 0.95], "species'_gain_of_bader_electrons_with_the_hole": 1.06, "correction_for_the_hole's_images_already_included_eV": 2.81}}, {"line": "O 1s", "atom": "O2", "which_is": "O in OH, bonded to H, and to Si of the surface", "atoms_like_it_with_itself": 1, "bond_lengths_ang": {"H": [0.96], "surface Si": [1.66]}, "height_over_the_clean_face's_outermost_heavy_atom_ang": 1.3, "binding_energy_eV": {"r²SCAN": 537.04, "HSE06": 536.95, "PBEsol": 536.99}, "shifts": [{"from": "free SiMe3(OH)'s O bonded to H and Si", "eV": {"r²SCAN": -1.09, "HSE06": -1.13, "PBEsol": -1.15}, "initial-state_part_in_r²SCAN_eV": 1.18, "final-state_part_in_r²SCAN_eV": -2.27}], "in_r²SCAN": {"bader_charge_without_and_with_the_hole_e": [-1.43, -0.88], "species'_gain_of_bader_electrons_with_the_hole": 0.13, "correction_for_the_hole's_images_already_included_eV": 2.6}}, {"line": "C 1s", "atom": "C3", "which_is": "C in C3H9Si, bonded to 3 H and Si", "atoms_like_it_with_itself": 3, "bond_lengths_ang": {"H": [1.09, 1.09, 1.09], "Si": [1.87]}, "height_over_the_clean_face's_outermost_heavy_atom_ang": 2.8, "binding_energy_eV": {"r²SCAN": 289.04, "HSE06": 289.04, "PBEsol": 289.04}, "shifts": [{"from": "free SiMe3(OH)'s C bonded to 3 H and Si", "eV": {"r²SCAN": -0.82, "HSE06": -0.85, "PBEsol": -0.88}, "initial-state_part_in_r²SCAN_eV": 0.8, "final-state_part_in_r²SCAN_eV": -1.62}], "in_r²SCAN": {"bader_charge_without_and_with_the_hole_e": [-0.69, -1.4], "species'_gain_of_bader_electrons_with_the_hole": 0.6, "range_of_the_like_atoms'_initial-state_shifts_from_this_one_eV": [0.0, 0.14], "correction_for_the_hole's_images_already_included_eV": 3.01}}, {"line": "Si 2p3/2", "atom": "Si4", "which_is": "surface Si bonded to 3 Si, and to Si of the species", "atoms_like_it_with_itself": 1, "bond_lengths_ang": {"Si": [2.36, 2.36, 2.41], "species Si": [2.35]}, "height_over_the_clean_face's_outermost_heavy_atom_ang": -0.2, "binding_energy_eV": {"r²SCAN": 104.13, "HSE06": 104.2, "PBEsol": 104.25}, "shifts": [{"from": "the substrate's own line", "eV": {"r²SCAN": -0.11, "HSE06": -0.09, "PBEsol": -0.09}, "initial-state_part_in_r²SCAN_eV": -0.23, "final-state_part_in_r²SCAN_eV": 0.12}], "in_r²SCAN": {"bader_charge_without_and_with_the_hole_e": [-0.13, -1.48], "correction_for_the_hole's_images_already_included_eV": 2.44}}, {"line": "Si 2p3/2", "atom": "Si5", "which_is": "surface Si bonded to 3 Si, and to O of the species", "atoms_like_it_with_itself": 1, "bond_lengths_ang": {"Si": [2.37, 2.37, 2.41], "species O": [1.66]}, "height_over_the_clean_face's_outermost_heavy_atom_ang": -0.3, "binding_energy_eV": {"r²SCAN": 104.99, "HSE06": 105.04, "PBEsol": 105.02}, "shifts": [{"from": "the substrate's own line", "eV": {"r²SCAN": 0.75, "HSE06": 0.74, "PBEsol": 0.68}, "initial-state_part_in_r²SCAN_eV": 0.4, "final-state_part_in_r²SCAN_eV": 0.35}], "in_r²SCAN": {"bader_charge_without_and_with_the_hole_e": [0.91, -0.23], "correction_for_the_hole's_images_already_included_eV": 2.41}}], "agreement_of_the_functionals": {"shifts_whose_sign_they_agree_on": 5, "shifts_whose_sign_they_disagree_on": 0, "other_shifts_within_0.1_eV_of_zero_in_one_or_more": 1, "their_mean_span": "0.06 eV, or 7% of the shifts' mean size"}, "clean_face's_top_atoms'_binding_energies_in_r²SCAN_eV": ["Si bonded to 3 Si, 0.0 Å deep: 103.74", "Si bonded to 4 Si, 1.5 Å deep: 104.27", "Si bonded to 3 Si, 0.7 Å deep: 104.46"], "structure": {"about": "In Å, with z along the outward normal. The atoms with lines are numbered, and the rest of the species and the slab's nearest atoms follow.", "cell_ang": [[10.872, 0.0, 0.0], [0.0, 10.872, 0.0], [0.0, 0.0, 24.0]], "atoms": ["Si1 0.00 0.00 0.00", "O2 -2.67 2.67 -0.60", "C3 -1.51 -0.68 0.86", "Si4 -0.64 0.64 -2.17", "Si5 -2.34 2.34 -2.20", "H -1.89 -1.58 0.36", "H -2.32 0.06 0.89", "H -1.27 -0.96 1.89", "C 0.65 1.52 0.87", "H 1.54 1.92 0.37", "H 0.93 1.28 1.90", "H -0.10 2.31 0.90", "C 1.33 -1.31 -0.13", "H 0.97 -2.19 -0.67", "H 2.21 -0.93 -0.66", "H 1.66 -1.64 0.86", "H -3.33 3.33 -0.42", "Si -1.51 -1.14 -3.45", "Si 1.14 1.51 -3.45", "Si -4.13 1.35 -3.40", "Si -1.35 4.13 -3.40", "Si 3.31 7.57 -2.66", "Si 4.12 9.62 -3.41", "Si 1.25 6.75 -3.41", "Si 1.90 3.57 -2.67", "Si -3.57 -1.90 -2.67", "Si -0.14 2.84 -4.94", "Si -2.84 0.14 -4.94"]}, "run_times": ["the ground state of a slab in VASP, in PBEsol and then r²SCAN, with its answer to a field (87 atoms): 686 s on 16 vCPUs (AMD EPYC).", "the ground state of a slab in VASP, in PBEsol and then r²SCAN and then HSE06 (87 atoms): 609 s on 16 vCPUs (AMD EPYC).", "a core hole of a slab in VASP, in PBEsol and then r²SCAN, 5 runs (87 atoms): 212 to 272 s each on 16 vCPUs (AMD EPYC, Intel Xeon).", "a core hole of a slab in VASP, in PBEsol and then r²SCAN and then HSE06, 5 runs (87 atoms): 334 to 491 s each on 16 vCPUs (AMD EPYC)."]}